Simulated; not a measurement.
{"formula": "Be2Si2As3P", "space_group": "C2", "property": "Bader charges", "method": {"name": "r²SCAN, with Bader's analysis of the density", "program": "our DFT code", "known_error": "In our tests on over 100 crystals, our DFT code's and VASP's mean charges of an element differed by 0.01 e in the median, and by about 0.3 e at most, in perchlorates, where our DFT code's match a calculation with all the electrons."}, "notes": ["A Bader charge is not an oxidation state: in a salt it's usually smaller, and in an alloy it also counts how the atoms share the space.", "Our own script averages the atoms' charges, and gives any maximum of the density on a bond between two like atoms of a non-metal or metalloid to those atoms.", "The remaining notes are on the crystal's structure and ground state.", "The gap in r²SCAN is typically 20 to 30% too narrow, by our tests."], "structure": {"cell": {"a": 11.766, "b": 5.283, "c": 5.275, "beta": 116.52}, "sites": [["Be", "4c", 0.1219, 0, 0.8638], ["Si", "4c", 0.1232, 0.5137, 0.379], ["As", "2a", 0, 0.242, 0], ["As", "4c", 0.25, 0.2576, 0.7682], ["P", "2b", 0, 0.7696, 0.5]], "relaxed_in": "r²SCAN", "starting_structure": "a calculated one from the Open Quantum Materials Database"}, "values": {"mean_charges_e": {"Be": 1.58, "Si": 1.57, "As": -1.47, "P": -1.87}, "mean_basin_volumes_Å3": {"Be": 2.5, "Si": 11.8, "As": 29.6, "P": 29.2}}, "ground_state": {"method": "r²SCAN", "program": "our DFT code", "energy_above_hull_meV_per_atom": 4, "magnetic_order": "none"}, "run_times": {"this_property": ["Our DFT code, r²SCAN single point with Bader charges (8 atoms, 245 k-points): 29 s on 4 vCPUs (Intel Xeon)."]}}